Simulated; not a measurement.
{"formula": "VW2Mo5", "space_group": "I4/mmm", "property": "relaxed structure and formation energy", "method": {"name": "r²SCAN", "program": "dft", "known_error": "On alloys and other crystals with few anions or none in our tests, it missed measured formation enthalpies by 0.05 eV per atom and volumes by 1.5% on average. Its competing phases and elements may have used one too. Put on one zero, their energies agreed within 0.13 meV per atom in nine of ten, but about one magnetic run in fifty ended in another state."}, "notes": ["A learned potential took the relaxation's first steps, and DFT finished it. No distortion of lower symmetry was looked for, except any that an order of spins or orbitals brings, so the crystal may be unstable against one.", "The values with spin–orbit coupling rest on a further run, with no atom moved. All the others leave it out.", "The hull is built from a list of measured and predicted phases of these elements, in the same method. Most of those were relaxed by a learned potential and then loosely by DFT, which in a few left the potential's cell as it was.", "In our tests the cohesive energies of 22 transition metals missed by 0.4 eV per atom on average, and a compound carries its elements' errors in proportion.", "The states at the Fermi level are averaged over about 0.1 eV.", "A label such as Mo1 counts that element's sites, in the structure's order.", "The formation energy is relative to bcc V, bcc W and bcc Mo.", "Our list of phases has no other structure of this formula, so none was compared."], "values": {"formation_energy_eV_per_atom": -0.058, "energy_above_hull_meV_per_atom": 7, "cohesive_energy_eV_per_atom": 6.15, "band_gap_eV": 0.0, "states_at_fermi_level_per_eV_per_atom": 0.47, "unenhanced_sommerfeld_coefficient_mJ_per_K2_per_mol_of_atoms": 1.12, "density_g_per_cm3": 12.09, "volume_Å3_per_atom": 15.42, "magnetic_order": "none", "formation_energy_with_spin_orbit_eV_per_atom": -0.052, "band_gap_with_spin_orbit_eV": 0.0, "states_at_fermi_level_with_spin_orbit_per_eV_per_atom": 0.47, "dimensions_of_bonding": 3, "is_polar": false, "nearest_neighbours_Å": {"Mo–Mo": 2.72, "V–Mo": 2.72, "W–Mo": 2.72}, "neighbours": {"V": "10 Mo (8 at 2.72 and 2 at 3.14 Å) and 4 W at 3.14 Å", "W": "10 Mo (8 at 2.72 and 2 at 3.14 Å), 2 W at 3.14 Å and 2 V at 3.14 Å", "Mo1": "8 Mo at 2.72 Å, 2 V at 3.14 Å and 4 W at 3.14 Å", "Mo2": "8 Mo (2 at 2.72 and 6 at 3.14 Å), 2 V at 2.72 Å and 4 W at 2.72 Å"}, "lowest_mixture_of_other_formulas": [{"formula": "VWMo4", "space_group": "Cmmm", "share_of_atoms": 0.5, "formation_energy_eV_per_atom": -0.082, "structure_is_from": "Alexandria"}, {"formula": "VW5Mo6", "space_group": "Immm", "share_of_atoms": 0.4, "formation_energy_eV_per_atom": -0.048, "structure_is_from": "Alexandria"}, {"formula": "VMo11", "space_group": "Immm", "share_of_atoms": 0.1, "formation_energy_eV_per_atom": -0.041, "structure_is_by_analogy": true}], "energy_above_that_mixture_meV_per_atom": 7}, "structure": {"cell": {"a": 6.274, "c": 6.27}, "sites": [["V", "2a", 0, 0, 0], ["W", "4c", 0, 0.5, 0], ["Mo", "2b", 0, 0, 0.5], ["Mo", "8f", 0.25, 0.25, 0.25]], "relaxed_in": "r²SCAN", "before_relaxation": {"source": "a calculated one from the Alexandria database", "space_group": "I4/mmm", "cell": {"a": 6.3, "c": 6.319}, "sites": [["V", "2a", 0, 0, 0], ["W", "4c", 0, 0.5, 0], ["Mo", "2b", 0, 0, 0.5], ["Mo", "8f", 0.25, 0.25, 0.25]]}}, "notes_on_the_results": {"notes": ["The relaxed crystal is itself among the listed phases, one from Alexandria.", "No lower state came from starting with parallel or opposed spins."]}, "run_times": {"relaxation_and_ground_state": ["The learned potential PET-OMat, first guess at the structure, which DFT may not use (8 atoms): 10 s on 4 vCPUs (Intel Xeon).", "r²SCAN single point, 7 runs: from 10 s (8 atoms, 256 k-points, light settings) to 24 s (16 atoms, 128 k-points, spin-polarised, light settings) on 4 vCPUs (AMD EPYC), summing to 1.7 min.", "r²SCAN single point, 2 runs (16 atoms, 128 k-points, spin-polarised, light settings): 14 to 15 s each on 16 vCPUs (AMD EPYC).", "r²SCAN relaxation (8 atoms, 7×7×7 k-mesh, 5 steps): 18 s on 4 vCPUs (AMD EPYC).", "r²SCAN single point with band energies (8 atoms, 7×7×7 k-mesh, bands at 163 k-points): 20 s on 4 vCPUs (AMD EPYC).", "r²SCAN single point with density of states (8 atoms, 6×6×6 k-mesh, 12×12×12 k-mesh for the density of states): 16 s on 4 vCPUs (AMD EPYC).", "r²SCAN+SOC single point with density of states (8 atoms, 6×6×6 k-mesh, 12×12×12 k-mesh for the density of states): 31 s on 16 vCPUs (AMD EPYC).", "Together these used 27 vCPU-minutes."]}}